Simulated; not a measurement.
{"formula": "Sc2Nb3Si4", "space_group": "P2_1/c", "property": "optical response and colour of a metal", "method": {"name": "r²SCAN", "program": "dft", "known_error": "In our tests on 21 metals, its reflectance near 633 nm missed the measured one by 4 percentage points in the median, but by 19 to 28 in copper, TiN and AuAl₂, and in an earlier test by 38 in VN."}, "notes": ["The spectrum is that of independent particles, without local fields or spin–orbit coupling. The free electrons' damping isn't calculated, but taken as 0.1 eV. The transitions between bands are smeared by 0.1 eV, and their lifetimes, which would smooth peaks and dips, are left out.", "A reflectance is a flat surface's at normal incidence, and the colour is that of its mirror reflection in daylight. They and ε are means over polarisations. The film is free-standing and has that mean ε, and the sunlight is AM1.5G. The sphere is far smaller than the wavelength, and a value for a range is a mean over photon energy.", "The lowest plasmon is taken as the first energy at which ε₁ rises through zero with an ε₂ under 2, or under 5 if that zero is sharp. The strongest peak of energy loss can lie far higher. Over 8 eV ε₁ often grazes zero, so the plasmon can be many eV wide, and another zero could have counted. Its energy hasn't been tested against measurement."], "structure": {"cell": {"a": 6.888, "b": 6.898, "c": 6.72, "beta": 108.8}, "sites": [["Sc", "4e", 0.3114, 0.1716, 0.4353], ["Nb", "2a", 0, 0, 0], ["Nb", "4e", 0.2465, 0.6801, 0.2536], ["Si", "4e", 0.0134, 0.1258, 0.6288], ["Si", "4e", 0.4208, 0.5304, 0.6383]], "relaxed_in": "r²SCAN", "starting_structure": "a calculated one from the Alexandria database"}, "values": {"unscreened_plasma_energy_of_free_electrons_eV": 2.48, "least_unscreened_plasma_energy_over_polarisations_eV": 2.31, "polarisation_of_plasmon_and_onset": "in the direction in which the crystal conducts best", "lowest_plasmon_eV": 18.39, "interband_onset_eV": null, "reflectance_percent": {"450 nm": 47, "550 nm": 48, "633 nm": 50, "650 nm": 50}, "permittivity_at_633_nm": {"ε1": 4.5, "ε2": 20}, "interband_ε2": {"0.5 eV": 47, "0.75 eV": 32, "1 eV": 32, "1.25 eV": 31, "1.5 eV": 24, "2 eV": 19, "3 eV": 14, "5 eV": 9.5}, "colour_CIELAB": {"L*": 75, "a*": 1, "b*": 1, "C*": 2}, "sunlight_absorbed_by_an_opaque_piece_percent": 47, "daylight_through_a_10_nm_film_percent": 25, "width_of_hyperbolic_range_eV": 0.0, "absorption_of_a_small_sphere_in_water_um2_per_um3": {"400 to 700 nm": 13, "700 to 1350 nm": 4.8}, "mean_interband_ε2_from_800_to_2500_nm": 32}, "ground_state": {"method": "r²SCAN", "program": "dft", "energy_above_hull_meV_per_atom": 0, "magnetic_order": "none"}, "notes_on_the_results": {"notes": ["The free electrons' plasma energy is 2.48 eV (2.6 along b, 2.5 at 32° from a and 2.3 at 51° from c). The plasmon is given for light polarised in the direction in which the crystal conducts best. That polarisation's ε₁ first rises through zero at 0.58 eV, but with an ε₂ of 35 that is too damped to count as a plasmon. The lowest zero that is sharp, or has little loss, is the plasmon at 18.39 eV.", "For light polarised in the direction in which the crystal conducts best, the ε₂ of the transitions between bands is already over 1 at 0.3 eV, the lowest energy that is looked at, so no onset is given. A clear window, in which it stays under 1 just above the plasmon, is looked for only where the plasmon lies under 5 eV.", "At 633 nm, depending on the polarisation, the reflectance runs from 48 to 52%, a contrast of 4 points.", "The absorption of a small sphere of it in water has no strong, clear peak between 0.5 and 5 eV, but rises to 45 μm² per μm³ by 5 eV. The sphere's plasmon needs ε₁ near −3.5 and a small ε₂.", "From 5.96 eV to 6.92 eV, ε₁ is negative for one polarisation and positive for another, and that is the widest of several such stretches. But to count as hyperbolic it has to be larger in size than ε₂ in both, and no such range is 0.05 eV wide. Within that stretch it comes nearest at 6.57 eV, where ε is −1.2 + 9.4i nearly perpendicular to the bc plane and 1.2 + 9.6i at 7° from c."]}, "run_times": {"this_property": ["r²SCAN single point with independent-particle optics (18 atoms, 192 k-points, 96-point k-mesh for the optics, 218 bands, k·p interpolation between the k-points): 59 s on 16 vCPUs (AMD EPYC)."]}}